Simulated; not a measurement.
{"property": "formation energy and charge levels of a defect in a 2D semiconductor or insulator", "host": "monolayer InSe (GaSe type)", "formula": "InSe", "defect": "Na on a site of In", "symbol": "Na_In", "series": ["Atoms on a site of In, in monolayer InSe, with what is put in changing", "Monolayers with Na on the site of a cation, with the host changing"], "method": "Plane-wave PAW DFT in our DFT code, on a free-standing monolayer that repeats only in its plane, with no symmetry and no vibrations. r²SCAN+rVV10 made 70 rough relaxations in a cell of 36 sites at one k-point, from different sites, remade bonds, random moves and net spins, and from the lowest neutral shapes among 120 relaxations in the learned potential PET-MAD and in another. r²SCAN+rVV10 relaxed the lowest few at each charge in the main cell of 144 sites at Γ, and HSE06, which has no dispersion here, relaxed the lowest few of those, and each charge's shape at the next. r²SCAN+rVV10 also tried HSE06's lowest. rev-vdW-DF2 relaxed only r²SCAN+rVV10's lowest, or failing that HSE06's. Each of these three functionals has its own lattice, which is held. Forces were brought under 0.025 eV/Å. The charges from −2 to +2 were tried. The screened hybrid is a single point on HSE06's structure. It is r²SCAN with a share of exact exchange that follows the sheet's calculated screening, from 14% at short range to 100% at long range. Spin–orbit coupling is only in the values that name it, which are single points with any moment along the normal. Each listed charge's lowest state in the main cell was tested by our DFT code's search for lower electronic states. A charged cell is corrected to a lone defect by our own form of the dielectric-slab correction (after Komsa and others, Phys. Rev. X 4, 031044), with r²SCAN+rVV10's static polarisabilities and the far atoms' potentials.", "lab_check_and_known_error": "This kind missed its lab check for levels, sites and ionisation energies, and passed it for the type of doping. The levels were measured by tunnelling in Mo and W dichalcogenides on substrates, while these sheets are free, and are themselves uncertain by 0.1 to 0.35 eV. With spin–orbit shifts added, HSE06's one-electron levels missed 21 measured depths by 0.30 eV on average (14% of the gap, against a mark of 10%), mostly by being shallower, and ordered 87% of clearly different pairs rightly. Its charge transition levels missed 12 by 0.29 eV (15%), the screened hybrid's by 0.27 (14%), and both ordered only 55% rightly. HSE06 had the measured type of doping in 24 of 26 cases, and the site, shape or spin in 10 of 14, some of them measured on thicker crystals, and two hosts' ionisation energies missed by 3% on average. Before doubtful measurements were set aside those were 25 of 29, 10 of 15 and, for three hosts, 6%. No formation energy was checked against a measurement. In r²SCAN+rVV10, and mostly in Mo and W dichalcogenides, a cell about twice as large moved formation energies and levels by 0.02 eV on average (under 1% of the mean energy or gap), though a shallow carrier's can move by 0.2. In that functional VASP repeated 49 formation energies to 0.02 eV on average (0.7% of their mean size), and 99 levels to under 0.01 eV (0.3% of the gap). In 59 cases from across this kind, a search with three times the starts found an HSE06 state that was over 0.1 eV lower (4% of a typical gap) at 10 of 195 charges, by up to 0.85 eV, though at none in a Mo or W dichalcogenide.", "definitions": "A defect counts as named while its guests stay near their sites and no other atom leaves its own by most of a bond. Other defects of the same atoms, such as swaps, weren't searched in full. Charge transition levels are thermodynamic, between the lowest shapes and spins found at each charge, and include the weakly screened energy of charging a sheet in vacuum. Of the band gaps, only the screened hybrid's and G₀W₀'s have that energy too, so a level just beyond another method's edge (a negative depth) can be inside a free sheet's gap. The screened hybrid's depths can be a few tenths of an eV too large, as its gap is mostly wider than G₀W₀'s and lacks spin–orbit coupling. A substrate or a dielectric would narrow the gap, and make donors and acceptors shallower. A carrier spreads over the cell if its mean weight on the outer half of the atoms is over 60% of that on all. A charge that is only such a carrier isn't counted, and a method that doesn't hold a charge has no value for its levels. A defect that is positive at mid-gap acts as a donor, and one that is negative as an acceptor, while a neutral one may still be a deep trap. There two charges are given where a level lies within 0.1 eV, and a neutral defect's spread carrier counts as given up. The screening length is 2π times the in-plane polarisability. One-electron levels are Kohn–Sham eigenvalues above that method's valence band, aligned by the far atoms with no charge correction. They're among the ten bands on either side of the last filled one, less those that spread over the cell. Without spin or spin–orbit coupling each holds two electrons. HSE06's solid reservoirs have r²SCAN+rVV10's cells, which are scaled to its own minimum unless they hold layers, chains or molecules. In a limit that is rich in one of the host's elements, the monolayer sets the other's, and no further compound is considered. A method in which the monolayer is unstable against its elements has no such limits. Heights count from the bent sheet, and nearest atoms are in Å from the defect's middle, with z along the normal. Moments are Hirshfeld's. A small v is a vacancy.", "notes": ["In HSE06 and r²SCAN+rVV10 neutral Na_In is metastable, since the same atoms are lower as another defect, which is described at the end. No barrier between them was calculated, and no other neutral value is of that form.", "Na_In(+2) bends or strains the whole cell, so its energy depends on the cell's size.", "Na_In(0) is counted, in r²SCAN+rVV10 and the runs that start from it, with another shape. There: One Na lies 0.16 Å outwards from a site of In, with 3 Se at 2.73 Å. From it, that site's other neighbours are 1 In at 3.93 Å.", "In HSE06 the charge +2 is stable over less than 0.15 eV, which is within the method's error.", "In HSE06 the charge -2 is stable over less than 0.15 eV, which is within the method's error."], "host_values": {"lattice_constants_Å": {"HSE06": [4.039], "r²SCAN+rVV10": [4.007], "rev-vdW-DF2": [4.049]}, "bonds_in_HSE06_Å": {"In–Se": [2.65], "In–In": [2.8]}, "band_gap_eV": {"HSE06": 2.27, "screened hybrid": 3.18, "r²SCAN+rVV10": 2.07, "rev-vdW-DF2": 1.46, "r²SCAN+rVV10 with spin–orbit coupling": 2.05, "G₀W₀ from r²SCAN, on HSE06's structure": 3.02}, "valence_band_from_the_vacuum_eV": {"HSE06": -6.43, "screened hybrid": -6.95, "r²SCAN+rVV10": -6.27, "rev-vdW-DF2": -6.16, "r²SCAN+rVV10 with spin–orbit coupling": -6.24}, "static_screening_length_in_r²SCAN+rVV10_Å": 40.1, "carriers_trapped_by_the_perfect_sheet": {"about": "In the same cells and methods, the sheet with no defect was searched for a pair of holes or of electrons that traps itself, from joined atoms and broken bonds, and in HSE06 for a single carrier, from a few distortions. A positive depth means that they are lower trapped than in the band, and a negative one that the state is metastable. No barrier to trapping was calculated, and none of this was checked against a measurement.", "states": [{"carriers": "a hole", "structure_in_HSE06": "No bond is made or broken. The largest moment is 0.09 μB, on Se.", "transition": "(+1/0)", "above_the_valence_band_eV": {"HSE06": -0.24, "screened hybrid": 0.2}}, {"carriers": "two holes", "structure_in_HSE06": "One In lies 1.09 Å outwards from a site of In, with 3 Se at 2.52 Å. One In lies 1.09 Å outwards from a site of In, with 3 Se at 2.52 Å. Those two sites are 2.80 Å apart, one above the other.", "transition": "(+2/0)", "above_the_valence_band_eV": {"HSE06": -0.41, "screened hybrid": -0.05, "r²SCAN+rVV10": -0.74}}]}, "formation_energy_eV_per_formula_unit": {"HSE06": -1.29, "r²SCAN+rVV10": -1.2, "rev-vdW-DF2": -0.89}}, "formation_energy_when_neutral_eV": {"caution": "Some of these results are doubtful; see the notes after them.", "from bcc Na and solid In (I4/mmm)": {"HSE06": 0.91, "r²SCAN+rVV10": 0.96, "rev-vdW-DF2": 0.71}, "on the two limits": "They are lower bounds, since a guest's own compounds with the host's elements may form first, which can raise them by several eV.", "In-rich, with Na from bcc Na": {"HSE06": 0.91, "r²SCAN+rVV10": 0.96, "rev-vdW-DF2": 0.71}, "Se-rich, with Na from bcc Na": {"HSE06": -0.38, "r²SCAN+rVV10": -0.24, "rev-vdW-DF2": -0.18}, "notes_on_the_results": {"caution": ["At the charge 0, r²SCAN+rVV10 has another shape or spin than HSE06, and rev-vdW-DF2 starts from that. At the charge 0 the same atoms were 0.5 eV lower as another defect, in HSE06, which isn't counted."]}}, "charge_with_the_Fermi_level_at_mid_gap": {"HSE06": "0", "screened hybrid": "0", "r²SCAN+rVV10": "0", "rev-vdW-DF2": "0"}, "charges_stable_within_the_gap": {"HSE06": [2, 0, -1, -2], "screened hybrid": [2, 0, -1, -2]}, "charge_transition_levels": [{"transition": "(+2/+1)", "caution": "Some of these results are doubtful; see the notes after them.", "from_the_vacuum_eV": {"HSE06": -6.15, "screened hybrid": -6.35, "r²SCAN+rVV10": -6.37, "rev-vdW-DF2": -6.44, "r²SCAN+rVV10 with spin–orbit coupling": -6.39}, "above_the_valence_band_eV": {"HSE06": 0.29, "screened hybrid": 0.6, "r²SCAN+rVV10": -0.1, "rev-vdW-DF2": -0.28, "r²SCAN+rVV10 with spin–orbit coupling": -0.15}, "below_the_conduction_band_eV": {"HSE06": 1.98, "screened hybrid": 2.58, "r²SCAN+rVV10": 2.17, "rev-vdW-DF2": 1.75, "r²SCAN+rVV10 with spin–orbit coupling": 2.2}, "notes_on_the_results": {"caution": ["At the charge +1 the same atoms were 0.3 eV lower as another defect, in HSE06, which isn't counted. In HSE06 the charge +1 is never the lowest (negative U)."]}}, {"transition": "(+1/0)", "caution": "Some of these results are doubtful; see the notes after them.", "from_the_vacuum_eV": {"HSE06": -6.62, "screened hybrid": -6.68, "r²SCAN+rVV10": -6.57, "rev-vdW-DF2": -6.46, "r²SCAN+rVV10 with spin–orbit coupling": -6.55}, "above_the_valence_band_eV": {"HSE06": -0.19, "screened hybrid": 0.26, "r²SCAN+rVV10": -0.3, "rev-vdW-DF2": -0.3, "r²SCAN+rVV10 with spin–orbit coupling": -0.31}, "below_the_conduction_band_eV": {"HSE06": 2.46, "screened hybrid": 2.91, "r²SCAN+rVV10": 2.37, "rev-vdW-DF2": 1.76, "r²SCAN+rVV10 with spin–orbit coupling": 2.35}, "notes_on_the_results": {"caution": ["In HSE06 and the screened hybrid the perfect sheet's own level for trapped holes is deeper than this one or within 0.2 eV of it, so in this step the defect holds them little better, if at all. At the charge 0, r²SCAN+rVV10 has another shape or spin than HSE06, and rev-vdW-DF2 starts from that. At the charge +1 the same atoms were 0.3 eV lower as another defect, in HSE06, which isn't counted. At the charge 0 the same atoms were 0.5 eV lower as another defect, in HSE06, which isn't counted. In HSE06 the charge +1 is never the lowest (negative U)."]}}, {"transition": "(0/-1)", "caution": "Some of these results are doubtful; see the notes after them.", "from_the_vacuum_eV": {"HSE06": -4.94, "screened hybrid": -5.11, "r²SCAN+rVV10": -5.0, "rev-vdW-DF2": -4.97, "r²SCAN+rVV10 with spin–orbit coupling": -5.0}, "above_the_valence_band_eV": {"HSE06": 1.49, "screened hybrid": 1.84, "r²SCAN+rVV10": 1.26, "rev-vdW-DF2": 1.18, "r²SCAN+rVV10 with spin–orbit coupling": 1.24}, "below_the_conduction_band_eV": {"HSE06": 0.78, "screened hybrid": 1.34, "r²SCAN+rVV10": 0.81, "rev-vdW-DF2": 0.28, "r²SCAN+rVV10 with spin–orbit coupling": 0.81}, "notes_on_the_results": {"caution": ["At the charge 0, r²SCAN+rVV10 has another shape or spin than HSE06, and rev-vdW-DF2 starts from that. At the charge 0 the same atoms were 0.5 eV lower as another defect, in HSE06, which isn't counted."]}}, {"transition": "(-1/-2)", "from_the_vacuum_eV": {"HSE06": -4.17, "screened hybrid": -4.2, "r²SCAN+rVV10": -4.2, "rev-vdW-DF2": -4.38, "r²SCAN+rVV10 with spin–orbit coupling": -4.2}, "above_the_valence_band_eV": {"HSE06": 2.27, "screened hybrid": 2.74, "r²SCAN+rVV10": 2.07, "rev-vdW-DF2": 1.78, "r²SCAN+rVV10 with spin–orbit coupling": 2.04}, "below_the_conduction_band_eV": {"HSE06": 0.0, "screened hybrid": 0.44, "r²SCAN+rVV10": 0.0, "rev-vdW-DF2": -0.32, "r²SCAN+rVV10 with spin–orbit coupling": 0.0}}, {"transition": "(+2/0)", "caution": "Some of these results are doubtful; see the notes after them.", "from_the_vacuum_eV": {"HSE06": -6.39, "screened hybrid": -6.51, "r²SCAN+rVV10": -6.47, "rev-vdW-DF2": -6.45, "r²SCAN+rVV10 with spin–orbit coupling": -6.47}, "above_the_valence_band_eV": {"HSE06": 0.05, "screened hybrid": 0.43, "r²SCAN+rVV10": -0.2, "rev-vdW-DF2": -0.29, "r²SCAN+rVV10 with spin–orbit coupling": -0.23}, "below_the_conduction_band_eV": {"HSE06": 2.22, "screened hybrid": 2.75, "r²SCAN+rVV10": 2.27, "rev-vdW-DF2": 1.75, "r²SCAN+rVV10 with spin–orbit coupling": 2.28}, "notes_on_the_results": {"caution": ["At the charge 0, r²SCAN+rVV10 has another shape or spin than HSE06, and rev-vdW-DF2 starts from that. At the charge 0 the same atoms were 0.5 eV lower as another defect, in HSE06, which isn't counted."]}}], "agreement_of_the_methods": "HSE06, r²SCAN+rVV10 and rev-vdW-DF2 agree on the sign of the formation energy from the elements, and span 0.25 eV, or 26% of the largest. HSE06, screened hybrid, r²SCAN+rVV10 and rev-vdW-DF2 agree on its charge at mid-gap. From the vacuum, the 4 functionals' (+2/+1) levels span 0.29 eV, or 13% of HSE06's gap. From the vacuum, the 4 functionals' (+1/0) levels span 0.22 eV, or 10% of HSE06's gap. From the vacuum, the 4 functionals' (0/-1) levels span 0.17 eV, or 7% of HSE06's gap. From the vacuum, the 4 functionals' (-1/-2) levels span 0.21 eV, or 9% of HSE06's gap. From the vacuum, the 4 functionals' (+2/0) levels span 0.12 eV, or 5% of HSE06's gap.", "states": [{"charge": 2, "method": "HSE06", "net_spin_μB": 0, "structure": "One In lies 1.35 Å outwards and 0.23 Å sideways from a site of In, with 3 Se at 2.50 (×2) and 2.56 Å. One Se lies 2.04 Å inwards and 0.75 Å sideways from a site of Se, with 3 In at 2.55, 2.67 and 3.00 Å and 1 Na at 2.98 Å. One Na lies 0.39 Å inwards and 0.47 Å sideways from a site of In, with 4 Se at 2.79 (×2), 2.98 and 3.03 Å. Of the host's atoms, these have drawn apart: In–In from 2.80 to 4.04 Å. The sheet bends by 0.5 Å across the cell.", "Bader_charges_e": ["In +1.10", "Se -0.92", "Na +0.83"], "one_electron_levels_in_the_gap_eV": {"HSE06": ["1.94: empty, 51% on Se, 49% on In", "1.98: empty, 50% on Se, 48% on In"], "r²SCAN+rVV10 with spin–orbit coupling": ["1.58 (×2): empty", "1.63 (×2): empty", "1.87 (×2): empty", "2.02 (×2): empty"]}, "charge_correction_eV": 2.77, "nearest_atoms": ["In 1.04 0.14 -2.73", "Se -1.75 -0.46 0.60", "Na 0.89 0.81 1.11", "Se 0.95 2.34 -1.51", "Se 2.79 -0.81 2.36", "Se 3.26 -0.97 -3.00", "In -3.42 0.54 2.24", "Se -1.15 -1.05 -3.32", "In -2.89 0.17 -1.74", "Se 0.95 2.82 3.02", "In -1.16 -3.39 0.82", "In -1.01 3.99 1.88", "In 2.95 3.92 1.79", "Se 0.82 -4.18 2.33", "Se -3.01 -4.25 2.44", "In 2.95 -3.07 1.18", "In 4.90 0.32 1.41", "In -1.04 -3.42 -1.97"]}, {"charge": 1, "method": "HSE06", "net_spin_μB": 1, "structure": "One In lies 1.12 Å outwards and 0.21 Å sideways from a site of In, with 3 Se at 2.50 (×2) and 2.53 Å. One Se lies 1.05 Å inwards and 0.27 Å sideways from a site of Se, with 3 In at 2.50, 2.75 and 2.77 Å and 1 Na at 3.08 Å. One Na lies 0.27 Å inwards and 0.54 Å sideways from a site of In, with 4 Se at 2.77, 2.81 (×2) and 3.08 Å and 1 In at 3.68 Å. The sheet bends by 0.3 Å across the cell.", "largest_moments_μB": ["Se 0.23", "In 0.16", "Se 0.11", "Se 0.11", "In 0.10", "Se 0.07", "Se 0.06"], "Bader_charges_e": ["In +1.09", "Se -0.94", "Na +0.83"], "one_electron_levels_in_the_gap_eV": {"HSE06": ["2.06: up, empty, 52% on Se, 48% on In", "0.44: down, empty, 63% on Se, 37% on In", "2.08: down, empty, 52% on Se, 48% on In"], "r²SCAN+rVV10 with spin–orbit coupling": ["0.06: empty", "1.81 (×2): empty"]}, "charge_correction_eV": 0.69, "nearest_atoms": ["In 0.06 -0.99 -2.50", "Se 0.07 1.28 -1.44", "Na -0.13 -0.29 1.20", "Se 1.98 -1.90 2.12", "Se -2.17 -2.09 -2.81", "Se 2.30 -2.12 -2.81", "Se -1.91 -1.95 2.59", "In 2.27 2.86 -0.96", "In -2.19 2.82 -0.98", "Se 0.06 1.79 3.02", "In -1.96 2.84 1.82", "In -3.94 -0.81 1.53", "In 2.05 2.86 1.83", "Se 2.06 4.98 -2.49", "Se -1.90 4.97 -2.49", "Se 4.07 1.61 -2.44", "In -1.95 -4.21 1.40", "Se -3.92 1.59 -2.53", "In 4.13 -0.77 -1.40", "In 4.16 -0.76 1.58"], "next_states_found": [{"higher_by_eV": {"HSE06": 0.01}, "net_spin_μB": 1, "structure": "One In lies 2.10 Å outwards and 0.22 Å sideways from a site of In, with 3 Se at 2.65, 2.68 and 2.75 Å. One Se lies 0.93 Å inwards and 0.35 Å sideways from a site of Se, with 3 In at 2.67 (×2) and 2.70 Å and 1 Na at 2.96 Å. One Se lies 2.01 Å inwards and 0.74 Å sideways from a site of Se, with 3 In at 2.53, 2.69 and 2.98 Å and 1 Na at 2.99 Å. One Na lies 0.48 Å inwards and 0.41 Å sideways from a site of In, with 4 Se at 2.82, 2.85, 2.96 and 2.99 Å. Of the host's atoms, these have drawn apart: In–In from 2.80 to 4.07 Å. The sheet bends by 0.5 Å across the cell."}]}, {"charge": 0, "method": "HSE06", "net_spin_μB": 0, "structure": "One In lies 1.14 Å outwards and 0.21 Å sideways from a site of In, with 3 Se at 2.51 Å. One Se lies 1.11 Å inwards and 0.29 Å sideways from a site of Se, with 3 In at 2.50 and 2.76 (×2) Å and 1 Na at 3.26 Å. One Na lies 0.09 Å inwards and 0.33 Å sideways from a site of In, with 4 Se at 2.78, 2.81 (×2) and 3.26 Å. The sheet bends by 0.2 Å across the cell.", "Bader_charges_e": ["In +1.08", "Se -0.93", "Na +0.83"], "one_electron_levels_in_the_gap_eV": {"HSE06": ["0.01: filled, 67% on Se, 32% on In", "2.17: empty, 54% on Se, 46% on In"], "r²SCAN+rVV10 with spin–orbit coupling": ["1.85 (×2): empty"]}, "nearest_atoms": ["In 0.00 -0.93 -2.46", "Se 0.00 1.32 -1.37", "Na 0.00 -0.39 1.41", "Se 2.24 -2.03 -2.79", "Se -2.24 -2.03 -2.80", "Se 2.02 -1.90 2.64", "Se -2.02 -1.90 2.64", "In -2.25 2.87 -0.99", "In 2.25 2.87 -0.99", "Se 0.00 1.88 3.01", "In -2.03 2.89 1.80", "In 2.03 2.89 1.80", "Se 1.98 5.03 -2.49", "Se -1.98 5.03 -2.50", "In -2.03 -4.16 1.44", "In 2.03 -4.16 1.44", "Se 3.99 1.64 -2.54", "Se -3.99 1.65 -2.54", "In -4.01 -0.75 1.52", "In 4.01 -0.75 1.52", "In -4.10 -0.68 -1.29", "In 4.10 -0.68 -1.29"]}, {"charge": -1, "method": "HSE06", "net_spin_μB": 1, "structure": "One Na lies 0.54 Å outwards from a site of In, with 3 Se at 2.75 Å and 1 In at 3.52 Å.", "largest_moments_μB": ["In 0.45", "Se 0.13", "Se 0.13", "Se 0.13", "Na 0.06"], "Bader_charges_e": ["Na +0.81"], "one_electron_levels_in_the_gap_eV": {"HSE06": ["0.02: up, filled, 64% on Se, 36% on In", "0.07 (×2): up, filled, 66% on Se, 33% on In", "0.51: up, filled, 52% on Se, 41% on In, 7% on Na", "0.04: down, filled, 65% on Se, 34% on In", "0.08 (×2): down, filled, 67% on Se, 33% on In", "1.91: down, empty, 48% on In, 44% on Se, 8% on Na"], "r²SCAN+rVV10 with spin–orbit coupling": ["0.03 (×3): filled", "0.06: filled", "0.10 (×4): filled", "0.45: filled", "1.44: empty"]}, "charge_correction_eV": 0.68, "nearest_atoms": ["Na 0.00 0.00 2.05", "Se 0.00 2.61 2.91", "Se 2.26 -1.30 2.91", "Se -2.26 -1.30 2.91", "In 0.00 0.00 -1.47", "In -1.97 3.52 1.54", "In 2.06 -3.46 1.54", "In 4.03 -0.05 1.54", "In 1.97 3.52 1.54", "In -4.03 -0.05 1.54", "In -2.06 -3.46 1.54"], "next_states_found": [{"higher_by_eV": {"HSE06": 0.35}, "net_spin_μB": 1, "structure": "One In lies 1.96 Å outwards and 0.07 Å sideways from a site of In, with 3 Se at 2.67 Å. One Se lies 1.04 Å inwards and 0.34 Å sideways from a site of Se, with 3 In at 2.66 and 2.68 (×2) Å and 1 Na at 3.11 Å. One Na lies 0.36 Å inwards and 0.26 Å sideways from a site of In, with 4 Se at 2.86 (×3) and 3.11 Å. The sheet bends by 0.2 Å across the cell."}, {"higher_by_eV": {"HSE06": 0.46}, "net_spin_μB": 1, "structure": "One In lies 1.98 Å outwards from a site of In, with 3 Se at 2.65 Å. One Na lies 0.16 Å inwards from a site of In, with 3 Se at 2.79 Å. Those two sites are 2.80 Å apart, one above the other."}]}, {"charge": -2, "method": "HSE06", "net_spin_μB": 0, "structure": "One Na lies 0.68 Å outwards from a site of In, with 3 Se at 2.78 Å and 1 In at 3.18 Å.", "Bader_charges_e": ["Na +0.82"], "one_electron_levels_in_the_gap_eV": {"HSE06": ["0.06 (×2): filled, 64% on Se, 35% on In", "0.14: filled, 64% on Se, 36% on In", "0.21 (×2): filled, 66% on Se, 34% on In", "0.81: filled, 52% on Se, 42% on In, 6% on Na"], "r²SCAN+rVV10 with spin–orbit coupling": ["0.06 (×6): filled", "0.15 (×4): filled", "0.24 (×4): filled", "0.83 (×2): filled"]}, "charge_correction_eV": 2.74, "nearest_atoms": ["Na 0.00 0.00 2.22", "In 0.00 0.00 -0.95", "Se 0.00 2.67 2.99", "Se 2.31 -1.33 2.99", "Se -2.31 -1.33 2.99", "In 2.05 -3.42 1.51", "In 3.98 -0.07 1.51", "In 1.93 3.48 1.51", "In -3.98 -0.07 1.51", "In -2.05 -3.42 1.51", "In -1.93 3.48 1.51"]}], "lowest_neutral_shapes_of_the_search": [{"method": "r²SCAN+rVV10, roughly, in the small cell", "above_the_lowest_eV": 0.0, "net_spin_μB": 0, "structure": "One In lies 1.16 Å outwards and 0.13 Å sideways from a site of In, with 3 Se at 2.52 Å and 1 Na at 3.58 Å. One Na lies 0.39 Å inwards and 0.29 Å sideways from a site of In, with 3 Se at 2.75 Å and 1 In at 3.58 Å. Those two sites are 2.78 Å apart, one above the other."}, {"method": "r²SCAN+rVV10, roughly, in the small cell", "above_the_lowest_eV": 0.01, "net_spin_μB": 0, "structure": "One Na lies 0.35 Å inwards and 0.39 Å sideways from a site of In, with 3 Se at 2.75 (×2) and 2.77 Å and 1 In at 3.53 Å."}], "the_same_neutral_atoms_as_another_defect": {"lower_by_eV": {"HSE06": 0.5, "r²SCAN+rVV10": 0.73}, "method": "HSE06", "net_spin_μB": 0, "structure": "One Na lies 2.29 Å outwards and 0.06 Å sideways from a site of In, with 3 Se at 2.78 and 2.84 (×2) Å. From it, that site's other neighbours are 1 In at 4.28 Å. Around a taken site of In, Se–Se has closed from 4.04 to 3.45 Å. Of the host's atoms, these have drawn together: In–Se from 4.68 to 2.87 Å (×2). The sheet bends by 0.3 Å across the cell."}, "run_times": ["r²SCAN+rVV10 single point in our DFT code (36 atoms): 12 s on 4 vCPUs (AMD EPYC).", "r²SCAN+rVV10 rough relaxations of the search, up to eight in turn, in our DFT code, 16 runs (36 atoms): 53 to 919 s each on 4 vCPUs (AMD EPYC, Intel Xeon).", "relaxations with a learned potential, and not DFT (36 atoms): 23 s on one shared H100.", "relaxations with the learned potential PET-MAD, and not DFT (36 atoms): 52 s on 16 vCPUs (Intel Xeon).", "r²SCAN+rVV10 single point in our DFT code, 7 runs (144 atoms): 78 to 268 s each on 16 vCPUs (AMD EPYC, Intel Xeon).", "r²SCAN+rVV10 relaxation in our DFT code, 9 runs (144 atoms): 205 to 1,287 s each on 16 vCPUs (AMD EPYC, Intel Xeon).", "HSE06 single point in our DFT code (144 atoms): 15 s on one H200.", "HSE06 relaxation in our DFT code, 16 runs (144 atoms): 337 to 5,467 s each on 16 vCPUs (AMD EPYC, AMD EPYC 9755, Intel Xeon).", "HSE06 relaxation in our DFT code, 3 runs (144 atoms): 14 to 25 s each on one H200.", "r²SCAN+rVV10 search for a lower electronic state in our DFT code, in which at least one calculation stopped for want of memory, 3 runs (144 atoms): 194 to 496 s each on 16 vCPUs (AMD EPYC, Intel Xeon).", "r²SCAN+rVV10 search for a lower electronic state in our DFT code (144 atoms): 139 s on 60 vCPUs (AMD EPYC).", "HSE06 search for a lower electronic state in our DFT code (144 atoms): 52 s on one H200.", "HSE06 relaxation in our DFT code, 2 runs (144 atoms): 47 to 70 s each on one H100.", "HSE06 search for a lower electronic state in our DFT code, 6 runs (144 atoms): 1,326 to 3,148 s each on 32 vCPUs (AMD EPYC, Intel Xeon).", "r²SCAN+rVV10 search for a lower electronic state in our DFT code, 4 runs (144 atoms): 205 to 839 s each on 16 vCPUs (AMD EPYC, Intel Xeon).", "screened hybrid single point in our DFT code (144 atoms): 53 s on one H200.", "screened hybrid single point with a search for a lower electronic state in our DFT code, 5 runs (144 atoms): 78 to 176 s each on one H100.", "rev-vdW-DF2 single point in our DFT code (144 atoms): 48 s on 16 vCPUs (AMD EPYC).", "rev-vdW-DF2 relaxation with a search for a lower electronic state in our DFT code, 5 runs (144 atoms): 256 to 1,178 s each on 16 vCPUs (AMD EPYC, Intel Xeon).", "r²SCAN+rVV10 spin–orbit single point in our DFT code (144 atoms): 18 s on one H200.", "r²SCAN+rVV10 spin–orbit single point with a search for a lower electronic state in our DFT code, 5 runs (144 atoms): 17 to 62 s each on one H100.", "r²SCAN+rVV10 search for a lower electronic state in our DFT code, 2 runs (144 atoms): 16 to 19 s each on one H100."]}